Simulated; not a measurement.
{"formula": "TiNb3In2C2", "space_group": "P3m1", "property": "plasma frequency and Fermi velocity", "method": {"name": "r²SCAN", "program": "The DFT code and BoltzTraP2 26.3.1", "known_error": "In our tests on 28 metals, its plasma frequencies missed the measured ones by 13% in the median and were mostly too high, most of all in the magnets Fe and FeSn, at 1.7 and 2.6 times the measured."}, "notes": ["BoltzTraP2 interpolated the bands from 181 irreducible k-points. The sums over the Fermi surface are at 300 K, without spin–orbit coupling. The plasma frequency is Drude's, unscreened. All electrons are taken to have one mean free path λ, which isn't calculated. Correlations that make electrons heavier are left out."], "structure": {"cell": {"a": 3.156, "c": 14.447}, "sites": [["Ti", "1a", 0, 0, 0], ["Nb", "1a", 0, 0, 0.3349], ["Nb", "1b", "1/3", "2/3", 0.5014], ["Nb", "1b", "1/3", "2/3", 0.8381], ["In", "1a", 0, 0, 0.6699], ["In", "1b", "1/3", "2/3", 0.1661], ["C", "1c", "2/3", "1/3", 0.4179], ["C", "1c", "2/3", "1/3", 0.9249]], "relaxed_in": "r²SCAN", "starting_structure": "a calculated one from the Open Quantum Materials Database"}, "values": {"plasma_frequency_eV": 3.05, "rms_fermi_velocity_1e5_m_per_s": 4.3, "resistivity_times_mean_free_path_1e-16_ohm_m2": 24.8, "lowest_plasma_frequency_eV": 1.87, "highest_plasma_frequency_eV": 3.49, "resistivity_times_mean_free_path_along_best_axis_1e-16_ohm_m2": 19.1, "resistivity_times_mean_free_path_along_worst_axis_1e-16_ohm_m2": 62.0}, "ground_state": {"method": "r²SCAN", "program": "dft", "energy_above_hull_meV_per_atom": 0, "magnetic_order": "none"}, "notes_on_the_results": {"notes": ["The plasma frequency is 3.49 eV in the ab plane and 1.87 along c, with a root mean square of 3.05. On their own k-mesh, these sums have 0.30 states per eV and atom at the Fermi level.", "The resistivity times λ is 19.1 × 10⁻¹⁶ Ω m² in the ab plane and 62.0 along c, with a harmonic mean of 24.8."]}, "run_times": {"this_property": ["r²SCAN single point with band energies (8 atoms, 441 k-points, bands at 100 k-points): 20 s on 4 vCPUs (AMD EPYC).", "r²SCAN single point with band energies, 2 runs (8 atoms, 441 k-points): 11 s (bands at 181 k-points) and 18 s (bands at 320 k-points) on 16 vCPUs (AMD EPYC).", "BoltzTraP2, band interpolation and Boltzmann transport, 2 runs (8 atoms, 6 bands): 3 s (181 irreducible k-points) and 6 s (100 irreducible k-points) on 4 vCPUs (AMD EPYC).", "Together these used 9.7 vCPU-minutes."]}}